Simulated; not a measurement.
{"material": "amorphous SiO₂/largely crystalline HfO₂ with an oxide layer of 50% W and 50% Yb, at 10.9×10¹⁴ cations/cm²", "family": "thinner and thicker dipole layers between amorphous silica and largely crystalline hafnia", "design": {"dopant": "Yb", "codopant": "W", "share": 50, "cations": 12}, "added_cations_1e14_per_cm2": {"W": 5.44, "Yb": 5.44}, "method": "Learned potentials made this structure. NEP89 quenched the two films, and PET-MAD relaxed them, and then, with every mass set to 25 u, melted the middle of the stack at 5000 K, held it at 3200 K for 4.5 ps, cooled it to 1400 K in 9 ps and then to 100 K, and relaxed it. r²SCAN in VASP at 420 eV (PAW, Γ point, dipole correction) then relaxed it for up to 12 steps, towards 0.12 eV/Å. Atoms tagged 0 stayed where the potentials put them, and those tagged 2 moved as one body. A threshold shift is the vacuum step of a blank, which is the same stack with a layer of HfO₂, less this stack's. The learned potential is poor for open 4f shells, so it melted Lu in place of Yb, and only the DFT relaxation tells the two apart. There Yb is trivalent, with its 4f electrons held in the core, so their levels are left out of the gap. Our DFT code has no PAW file of Eu, Gd or Yb with 4f in the core, so VASP calculated these cells. The undoped ones are our DFT code's. The blank's layer has as many cations as this one. What HSE06 adds to the blank is taken from a blank with eight. No cell was tested for whether bonds still join the silica to the hafnia.", "check_against_measurements": "At this dose the method failed its check. With La, Al and Y, mean shifts from the blank were 0.37 V off, where predicting no shift gives 0.29, though the three came out in the measured order. From the stack with no layer, which wasn't the check's zero, they were 0.20 V off. The measured values were interpolated or scaled from other doses, and the other elements and quantities are unchecked at this one. No measured shift was compared for W. No measured shift was compared for Yb.", "limits": "There is no silicon channel, gate metal or fixed charge, and the layer was put at the interface by hand. The potentials have no explicit long-range electrostatics. PET-MAD's energies favour large dipoles more than r²SCAN's do, so it probably exaggerates differences between layers. The slab's free faces can set its gap. The melt's height is fixed by an assumed volume for each oxide, which the added thickness mostly repeats.", "note": "This is one small glass. Its step scatters from glass to glass by 0.6 to 1.2 V, depending on the layer, so only the mean of many is a prediction. A state's shares are of its weight inside VASP's PAW spheres, and another division would give other shares.", "zero_of_the_shifts": "The blank only adds HfO₂ to HfO₂, which should shift nothing, yet its vacuum step lies 0.41 ± 0.05 V from that of the stack with no layer, for an unknown cause. So the zero of these shifts is unsure by about that much, and those from the blank were mostly more negative than the measured ones. This layer's mean shift is negative from the blank and positive from the stack with no layer, so the calculation doesn't show which way it moves a threshold.", "threshold_shift_of_all_cells_V": {"mean": -0.281, "standard_error": 0.092, "cells": 128, "mean_from_the_stack_with_no_layer": 0.129}, "r2SCAN": {"vacuum_step_hafnia_less_silica_eV": -1.472, "slab_gap_eV": 3.221, "highest_filled_state_shares": {"O": 0.89, "Si": 0.0, "Hf": 0.05, "W": 0.0, "Yb": 0.06}, "lowest_empty_state_shares": {"O": 0.21, "Si": 0.0, "Hf": 0.11, "W": 0.68, "Yb": 0.0}, "threshold_shift_V": -1.075, "largest_force_left_eV_per_angstrom": 0.604, "dopants": {"W": {"effective_coordination_number": 4.11, "oxygen_bond_angstrom": 1.81, "share_of_its_oxygens_on_Si": 0.07, "share_of_its_oxygens_on_Hf": 0.48}, "Yb": {"effective_coordination_number": 5.63, "oxygen_bond_angstrom": 2.237, "share_of_its_oxygens_on_Si": 0.37, "share_of_its_oxygens_on_Hf": 0.3}}, "Si_O_Si_bridges": 43, "oxygens_on_one_Si": 11, "O_O_bonds": 0}, "structure_from_the_learned_potentials": {"cell_angstrom": [10.5, 10.5, 32.0], "elements": "O O Si O O O O Si Si O O Si O O O Si O O Si Si Si O O Si O O O Si O O Si Si O O O O O Si Si O O O Si Si O O Si O O Si O O O O O O O O O Si O Si Si O O O O Si Si O O Si Hf O O O Hf Hf O O O Hf O Hf O Hf Hf O O Hf Hf O O O O Hf O O O O Hf Hf O Hf Hf O O O O O O O O O Hf Hf Hf Hf O O O O O Hf O O Hf O O O O Hf O O O Hf Hf O O O Hf O O O W W Yb O O O W O Yb O O O O O O O O O O W O O O O Yb Yb O O W Yb O O O Yb O W O O O", "tags": "100010111010110001101101111100110011101101010001000101011110010100001000112212121111212222222122211212122112112211121222122111111112122211221221111111111111111111111111111111111111111", "positions_angstrom": [[9.838, 3.296, 10.069], [0.514, 7.755, 8.279], [7.578, 5.099, 6.318], [5.448, 2.96, 7.672], [6.134, 1.737, 10.678], [6.96, 9.418, 6.101], [2.272, 8.032, 11.959], [8.942, 4.598, 10.474], [2.526, 0.596, 9.67], [1.35, 4.02, 5.734], [1.06, 3.265, 13.355], [0.034, 3.964, 6.718], [1.281, 1.63, 9.554], [3.349, 5.536, 12.161], [3.249, 5.728, 5.964], [6.077, 6.374, 8.572], [7.47, 6.648, 5.744], [9.622, 5.926, 9.802], [10.247, 1.736, 10.05], [3.808, 7.034, 6.728], [6.033, 3.376, 10.777], [7.415, 4.06, 10.248], [5.039, 7.69, 5.899], [9.218, 10.326, 11.95], [7.729, 6.982, 14.096], [6.623, 10.235, 16.886], [2.47, 0.049, 11.2], [6.511, 7.97, 11.132], [6.71, 7.757, 8.005], [0.316, 5.029, 7.909], [6.654, 0.276, 10.086], [1.611, 9.516, 12.166], [4.504, 6.445, 8.102], [2.979, 3.756, 7.805], [8.87, 10.41, 13.529], [10.462, 9.196, 11.746], [0.72, 6.014, 12.459], [4.164, 3.02, 8.629], [2.053, 6.423, 11.66], [8.058, 0.088, 10.871], [4.05, 3.232, 5.481], [1.774, 6.192, 10.017], [5.555, 2.891, 6.066], [6.075, 0.055, 18.389], [9.461, 0.794, 8.912], [3.743, 1.508, 9.037], [9.966, 0.881, 7.382], [4.408, 2.555, 16.638], [0.534, 10.145, 7.07], [2.902, 4.169, 6.214], [2.411, 9.718, 8.809], [6.183, 6.638, 10.17], [6.595, 4.036, 5.554], [5.654, 3.994, 12.22], [0.008, 2.388, 7.106], [4.2, 0.526, 14.83], [5.672, 7.742, 12.498], [3.891, 4.418, 18.242], [1.476, 10.212, 13.605], [0.559, 6.25, 8.92], [9.084, 4.483, 6.152], [6.146, 7.2, 13.97], [1.488, 8.949, 7.723], [4.724, 3.829, 9.902], [8.576, 0.774, 6.572], [6.12, 1.372, 5.891], [6.996, 5.216, 7.853], [7.029, 0.372, 6.827], [4.512, 4.811, 13.055], [2.605, 8.134, 6.838], [6.599, 0.377, 8.451], [6.583, 7.89, 6.38], [1.37, 1.894, 20.97], [5.347, 9.234, 22.295], [6.453, 5.488, 26.511], [1.534, 0.24, 24.705], [4.159, 3.483, 22.377], [2.645, 8.987, 24.987], [10.242, 0.658, 20.42], [9.311, 3.738, 24.506], [9.452, 2.386, 18.471], [1.634, 5.244, 21.093], [7.59, 0.235, 21.22], [9.426, 3.653, 22.403], [4.011, 1.99, 26.475], [10.443, 0.524, 18.114], [0.059, 0.236, 26.092], [4.064, 0.241, 24.511], [9.26, 1.99, 26.466], [2.648, 1.99, 24.996], [7.895, 5.487, 24.983], [9.258, 5.492, 26.462], [6.454, 8.983, 26.511], [2.797, 1.983, 22.88], [1.202, 1.988, 26.519], [5.31, 0.234, 26.096], [4.061, 3.737, 24.512], [8.59, 7.307, 20.716], [2.893, 8.982, 22.925], [6.78, 3.735, 24.704], [4.1, 7.36, 22.274], [5.308, 7.235, 26.089], [5.228, 5.818, 14.095], [5.309, 3.736, 26.097], [7.897, 1.987, 24.989], [8.182, 5.503, 22.697], [3.2, 5.447, 22.784], [1.531, 3.738, 24.706], [5.729, 4.103, 21.242], [5.972, 6.902, 21.623], [9.309, 7.236, 24.5], [6.781, 0.236, 24.702], [0.221, 3.618, 20.568], [3.521, 6.088, 20.381], [6.644, 2.07, 21.085], [0.056, 3.738, 26.095], [6.949, 8.768, 21.193], [2.645, 5.489, 24.989], [1.201, 5.49, 26.513], [9.313, 0.241, 24.504], [1.447, 9.957, 16.958], [4.059, 7.235, 24.505], [6.454, 1.984, 26.515], [4.137, 0.361, 22.416], [8.107, 2.068, 22.841], [0.12, 1.981, 22.592], [9.325, 0.332, 22.284], [5.487, 1.913, 22.865], [1.699, 1.608, 18.909], [0.196, 5.295, 22.558], [4.536, 1.607, 20.744], [0.056, 7.237, 26.087], [8.271, 8.863, 22.84], [1.528, 7.238, 24.695], [4.011, 8.986, 26.462], [7.895, 8.986, 24.981], [7.24, 5.451, 20.771], [0.174, 9.192, 22.278], [6.779, 7.237, 24.694], [1.203, 8.984, 26.511], [9.764, 7.232, 22.477], [9.26, 8.988, 26.457], [4.009, 5.49, 26.467], [2.742, 3.533, 20.843], [3.6, 2.162, 15.147], [1.699, 8.958, 21.019], [0.157, 1.33, 14.271], [0.429, 4.302, 17.392], [0.79, 8.842, 19.502], [6.408, 9.27, 19.36], [4.373, 6.018, 18.767], [1.906, 1.989, 15.557], [9.787, 7.39, 18.696], [10.153, 8.462, 14.903], [0.552, 5.814, 19.545], [0.784, 7.21, 17.124], [8.622, 5.336, 18.766], [8.14, 3.597, 20.774], [4.038, 7.339, 17.649], [3.872, 3.559, 13.96], [2.402, 0.173, 21.173], [8.076, 8.033, 11.497], [10.124, 1.199, 11.594], [1.14, 8.483, 15.965], [5.907, 9.376, 10.468], [3.359, 8.402, 20.586], [6.128, 6.015, 19.085], [4.44, 0.091, 18.092], [9.424, 7.304, 12.958], [3.811, 2.076, 18.725], [1.323, 7.219, 21.711], [2.726, 8.149, 15.282], [9.976, 4.091, 18.779], [8.362, 9.74, 15.749], [8.969, 4.911, 12.091], [9.302, 9.297, 17.76], [9.76, 0.805, 16.189], [4.449, 9.265, 16.239], [10.087, 5.519, 14.723], [10.104, 4.285, 13.503], [9.119, 2.961, 14.151], [6.433, 1.504, 19.074], [5.827, 8.281, 15.124]]}, "structure_after_r2SCAN": {"cell_angstrom": [10.5, 10.5, 32.0], "elements": "O O Si O O O O Si Si O O Si O O O Si O O Si Si Si O O Si O O O Si O O Si Si O O O O O Si Si O O O Si Si O O Si O O Si O O O O O O O O O Si O Si Si O O O O Si Si O O Si Hf O O O Hf Hf O O O Hf O Hf O Hf Hf O O Hf Hf O O O O Hf O O O O Hf Hf O Hf Hf O O O O O O O O O Hf Hf Hf Hf O O O O O Hf O O Hf O O O O Hf O O O Hf Hf O O O Hf O O O W W Yb O O O W O Yb O O O O O O O O O O W O O O O Yb Yb O O W Yb O O O Yb O W O O O", "tags": "100010111010110001101101111100110011101101010001000101011110010100001000112212121111212222222122211212122112112211121222122111111112122211221221111111111111111111111111111111111111111", "positions_angstrom": [[9.88, 3.19, 10.184], [0.514, 7.755, 8.279], [7.578, 5.099, 6.318], [5.448, 2.96, 7.672], [6.039, 1.76, 10.648], [6.96, 9.418, 6.101], [2.337, 7.91, 11.839], [8.98, 4.512, 10.456], [2.54, 0.578, 9.691], [1.35, 4.02, 5.734], [1.003, 3.043, 13.169], [0.034, 3.964, 6.718], [1.283, 1.584, 9.608], [3.442, 5.455, 12.004], [3.249, 5.728, 5.964], [6.077, 6.374, 8.572], [7.47, 6.648, 5.744], [9.637, 5.889, 9.826], [10.247, 1.608, 10.13], [3.808, 7.034, 6.728], [6.062, 3.387, 10.715], [7.46, 4.012, 10.158], [5.039, 7.69, 5.899], [9.042, 9.92, 11.758], [7.757, 6.6, 13.735], [6.605, 10.192, 16.483], [2.459, -0.033, 11.21], [6.516, 8.056, 11.092], [6.71, 7.757, 8.005], [0.316, 5.029, 7.909], [6.582, 0.324, 10.062], [1.584, 9.342, 12.044], [4.504, 6.445, 8.102], [2.979, 3.756, 7.805], [8.807, 10.118, 13.365], [10.485, 8.956, 11.554], [0.82, 5.85, 12.393], [4.164, 3.02, 8.629], [2.122, 6.311, 11.568], [8.004, 0.216, 10.777], [4.05, 3.232, 5.481], [1.811, 6.122, 9.942], [5.555, 2.891, 6.066], [6.053, -0.073, 17.98], [9.461, 0.794, 8.912], [3.743, 1.508, 9.037], [9.966, 0.881, 7.382], [4.459, 2.28, 16.288], [0.534, 10.145, 7.07], [2.902, 4.169, 6.214], [2.411, 9.718, 8.809], [6.3, 6.681, 10.168], [6.595, 4.036, 5.554], [5.783, 4.03, 12.162], [0.008, 2.388, 7.106], [4.232, 0.316, 14.396], [5.724, 7.733, 12.452], [3.618, 4.256, 17.622], [1.394, 9.876, 13.556], [0.559, 6.25, 8.92], [9.084, 4.483, 6.152], [6.225, 7.013, 13.834], [1.488, 8.949, 7.723], [4.746, 3.875, 9.869], [8.576, 0.774, 6.572], [6.12, 1.372, 5.891], [6.996, 5.216, 7.853], [7.029, 0.372, 6.827], [4.542, 4.725, 12.953], [2.605, 8.134, 6.838], [6.599, 0.377, 8.451], [6.583, 7.89, 6.38], [1.369, 1.605, 20.549], [5.336, 8.942, 21.738], [6.443, 5.197, 25.973], [1.524, -0.051, 24.167], [4.165, 3.191, 21.848], [2.635, 8.696, 24.449], [10.301, 0.295, 20.01], [9.301, 3.447, 23.968], [9.442, 2.021, 18.123], [1.628, 4.953, 20.575], [7.606, -0.033, 20.736], [9.424, 3.383, 21.888], [4.001, 1.699, 25.937], [10.452, 0.178, 17.726], [0.049, -0.054, 25.554], [4.054, -0.05, 23.973], [9.25, 1.698, 25.928], [2.638, 1.699, 24.458], [7.885, 5.196, 24.445], [9.248, 5.202, 25.924], [6.445, 8.692, 25.973], [2.781, 1.7, 22.357], [1.192, 1.697, 25.981], [5.3, -0.057, 25.558], [4.052, 3.446, 23.974], [8.589, 7.022, 20.174], [2.885, 8.666, 22.397], [6.771, 3.444, 24.166], [4.115, 7.08, 21.715], [5.298, 6.944, 25.551], [5.183, 5.747, 14.032], [5.299, 3.445, 25.559], [7.887, 1.696, 24.45], [8.174, 5.233, 22.165], [3.169, 5.164, 22.253], [1.522, 3.447, 24.167], [5.762, 3.834, 20.81], [5.965, 6.647, 20.994], [9.299, 6.946, 23.962], [6.771, -0.055, 24.163], [0.232, 3.323, 20.12], [3.518, 5.8, 19.887], [6.67, 1.83, 20.639], [0.046, 3.447, 25.556], [6.964, 8.505, 20.651], [2.635, 5.198, 24.451], [1.191, 5.199, 25.975], [9.303, -0.05, 23.966], [1.503, 9.752, 16.53], [4.049, 6.944, 23.967], [6.444, 1.693, 25.977], [4.155, 0.075, 21.903], [8.098, 1.798, 22.33], [0.093, 1.698, 22.121], [9.321, 0.033, 21.798], [5.471, 1.625, 22.395], [1.658, 1.34, 18.492], [0.189, 5.014, 22.048], [4.551, 1.38, 20.288], [0.046, 6.946, 25.548], [8.258, 8.57, 22.315], [1.518, 6.947, 24.156], [4.002, 8.694, 25.923], [7.885, 8.695, 24.443], [7.243, 5.177, 20.203], [0.169, 8.887, 21.822], [6.769, 6.946, 24.156], [1.193, 8.693, 25.973], [9.733, 6.932, 21.942], [9.25, 8.697, 25.918], [4.0, 5.199, 25.928], [2.755, 3.236, 20.3], [3.601, 1.933, 14.802], [1.664, 8.703, 20.515], [0.021, 1.098, 13.97], [0.367, 3.866, 16.873], [0.804, 8.594, 18.954], [6.351, 9.087, 18.884], [4.307, 5.758, 18.23], [1.918, 1.706, 15.237], [9.898, 7.053, 18.091], [10.139, 8.129, 14.543], [0.605, 5.45, 18.967], [0.968, 7.076, 16.621], [8.631, 5.059, 18.268], [8.156, 3.336, 20.262], [4.102, 7.191, 17.214], [3.87, 3.416, 13.706], [2.45, -0.101, 20.66], [8.119, 8.359, 11.467], [10.12, 0.881, 11.588], [1.264, 8.35, 15.412], [5.848, 9.414, 10.458], [3.315, 8.104, 20.066], [6.065, 5.527, 18.517], [4.417, -0.064, 17.698], [9.494, 7.102, 12.739], [3.707, 1.91, 18.31], [1.227, 6.925, 21.092], [2.92, 7.996, 14.854], [9.951, 3.754, 18.307], [8.282, 9.429, 15.44], [8.991, 4.861, 12.057], [9.259, 8.972, 17.39], [9.743, 0.503, 15.875], [4.548, 9.115, 15.88], [10.16, 5.307, 14.705], [10.088, 4.106, 13.452], [9.046, 2.782, 14.02], [6.469, 1.34, 18.668], [6.149, 8.11, 15.017]]}, "run_times": ["melt and quench of 2 cells with the learned potential PET-MAD, 64 runs (183 atoms): 2,363 to 5,221 s each on 4 vCPUs (AMD EPYC, Intel Xeon).", "r²SCAN relaxation in VASP, 128 runs (183 atoms): 1,918 to 6,652 s each on 16 vCPUs (AMD EPYC, Intel Xeon).", "HSE06 single point in VASP, 4 runs (183 atoms): 1,917 to 3,871 s each on 16 vCPUs (AMD EPYC)."]}